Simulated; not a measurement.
{"formula": "Ba2PdPoO6", "space_group": "Fm-3m", "property": "band gap", "method": {"name": "HSE06, without phonons or spin–orbit coupling, but for the values that name the coupling", "program": "dft", "known_error": "We have no test on such crystals, and in our tests on nine compounds of Pd, Pt or Ir without moments, none an oxide, fluoride or chloride, HSE06 missed the measured gap by 0.3 eV on average, either way."}, "notes": ["HSE06's band edges were sought on its k-mesh, at points where the ground state's bands lie at or near their edges, and where its own levels pointed to a narrower gap. So a place that symmetry doesn't fix is usually taken from those bands, and is only rough.", "The change that spin–orbit coupling makes to the gap is from HSE06 made self-consistent with it.", "Coordinates of k are in the reciprocal axes of the conventional cell.", "The remaining notes are on the crystal's structure and ground state.", "Nearly all the compounds of Po from which the hull is built are copies of like elements' compounds, so a missing competing phase is likelier than usual.", "The ground state's two gaps alone don't show whether spin–orbit coupling has inverted the bands."], "caution": "Some of these results are doubtful; see the notes after them.", "values": {"band_gap_eV": 0.72, "gap_type": "indirect", "valence_top_at": "L", "conduction_bottom_at": "near k = (0.48, 0.48, 0.01)", "least_direct_gap_eV": 0.77, "least_direct_gap_at": "L", "band_gap_with_spin_orbit_eV": 0.36, "gap_type_with_spin_orbit": "direct, or nearly so", "least_direct_gap_with_spin_orbit_eV": 0.36}, "structure": {"cell": {"a": 8.385}, "sites": [["Ba", "8c", 0.25, 0.25, 0.25], ["Pd", "4a", 0, 0, 0], ["Po", "4b", 0.5, 0.5, 0.5], ["O", "24e", 0.2429, 0, 0]], "relaxed_in": "r²SCAN", "starting_structure": "a guess, made by putting other elements into another crystal's structure, with its cell estimated from like compounds, by learned potentials and a fit to DFT's volumes"}, "ground_state": {"method": "r²SCAN", "program": "dft", "energy_above_hull_meV_per_atom": 0, "band_gap_eV": 0.38, "band_gap_with_spin_orbit_eV": 0.13, "magnetic_order": "none"}, "notes_on_the_results": {"notes": ["In so narrow a gap the coupling may have inverted the bands, which this calculation doesn't check."]}, "run_times": {"this_property": ["HSE06 single point with band energies (10 atoms, 5×5×5 k-mesh, bands at 3 k-points): 35 s on 16 vCPUs (Intel Xeon).", "HSE06 single point (10 atoms, 5×5×5 k-mesh): 31 s on 16 vCPUs (Intel Xeon).", "HSE06+SOC single point with band energies, 3 runs (10 atoms, 5×5×5 k-mesh): from 2.4 min (bands at 3 k-points) to 3.9 min (bands at 2 k-points) on 16 vCPUs, summing to 10 min.", "Together these used 3.0 vCPU-hours."]}}